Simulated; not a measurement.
{"formula": "Ba3ZnNb2O9", "space_group": "P-3m1", "property": "point defect", "of": {"defect": "K on Ba's site", "site": ["Ba", "2d", "1/3", "2/3", 0.3352]}, "method": {"name": "r²SCAN supercell at one k-point, searched from several starting structures in PBEsol, corrected for its size, and set against HSE06's band edges", "program": "VASP 6.6.1, with our DFT code for the band edges and the permittivity, and pydefect 0.10.1 for the correction", "known_error": "Twenty-four acceptors' levels were 0.26 eV from measured ones on average, and mostly too deep, and localised holes were up to 0.8 eV too deep; formation energies were 0.5 eV off for Schottky and Frenkel pairs, nearly all in halides, and a like calculation of neutral oxygen vacancies was 0.8 eV off."}, "notes": ["This K has no valence electron left to give once the defect's charge is −1, so at +1 the further holes are on the host's atoms. Only the nearest neighbours are listed, so longer bonds may be left out. In such a compound of Nb, HSE06's gap may be too wide as well as too narrow, and the levels' depths err with it. The edges' error also passes into the formation energies of charged states, and of those with a shallow or localised carrier.", "The remaining notes are on the crystal's structure and ground state.", "In a wide-gap oxide of Ti, V, Nb, Ta, Mo or W, the gap in r²SCAN is typically 0 to 15% below the measured edge of absorption, by our tests."], "caution": "Some of these results are doubtful; see the notes after them.", "structure": {"cell": {"a": 5.789, "c": 7.11}, "sites": [["Ba", "1a", 0, 0, 0], ["Ba", "2d", "1/3", "2/3", 0.3352], ["Zn", "1b", 0, 0, 0.5], ["Nb", "2d", "1/3", "2/3", 0.8227], ["O", "3e", 0.5, 0, 0], ["O", "6i", 0.1722, 0.8278, 0.6757]], "relaxed_in": "r²SCAN", "starting_structure": "a calculated one from the Materials Project"}, "values": {"host_band_gap_eV": 4.35, "stable_charges": [1, 0, -1], "transition_levels": [{"charges": "+1/0", "above_valence_band_eV": null, "below_conduction_band_eV": null}, {"charges": "0/-1", "above_valence_band_eV": null, "below_conduction_band_eV": null}], "formation_energy_with_fermi_level_at_valence_band_top_eV": {"+1": 1.02, "0": null, "-1": 2.18}, "formation_energy_with_fermi_level_in_mid_gap_eV": 0.0, "growth_for_these_energies": {"favours_the_defect": "most", "chemical_potentials_from_elements_at_0_K_eV": {"K": -2.44, "Ba": -5.62}, "in_equilibrium_with": ["O₂ gas at 1000 K and 1 bar", "solid ZnO from the Materials Project", "solid K₂BaNb₂O₇ from OQMD"]}, "unpaired_electrons": {"+1": 0, "0": 1, "-1": 0}}, "ground_state": {"method": "r²SCAN", "program": "our DFT code", "energy_above_hull_meV_per_atom": 0, "magnetic_order": "none"}, "notes_on_the_results": {"notes": ["Charges from +1 to −1 were calculated, in a supercell of 90 atoms whose images lie 10.0 Å apart. There, at one mean-value k-point, away from Γ, VASP relaxed ten defect structures with PBEsol, and then, with r²SCAN, the best at each charge that the defect held. A relaxation stops, often at its first step in the second functional, once it is predicted to gain under 4 meV more in the first or 8 meV in the second, and that gain is counted. One that runs out of steps may have up to 50 meV left. The size correction (after Kumagai and Oba) uses a static permittivity of 36 to 60 by axis. Of two sites it is on the one that is lowest at a charge of −1, by 0.13 eV in PBEsol. Its other charges were started only there, and on another site its levels may differ.", "Aligned by the mean electrostatic potential, HSE06's valence-band top lies 0.75 eV below r²SCAN's, and its conduction-band bottom 0.31 eV above r²SCAN's, whose gap is 3.29 eV with the supercell's settings. Unless it is said below, a deep level stays put while those edges move, so its depth changes by that edge's shift.", "At a charge of −1, it has 12 O at 2.93 to 2.96 Å, 4 Nb at 3.43 to 3.49 Å and 3 Zn at 3.52 Å, where Ba had 12 O at 2.90 Å, 4 Nb at 3.47 to 3.53 Å and 3 Zn at 3.54 Å. At a charge of +1, it has 11 O at 2.58 to 3.04 Å and 3 Nb at 3.41 Å, where Ba had 12 O at 2.90 Å and 4 Nb at 3.47 to 3.53 Å (of which 1 Nb is now 3.98 Å away and 1 O is now 3.22 Å away), and 2 O atoms have moved 0.7 to 0.8 Å towards the defect's site, and two O have formed a bond of 1.54 Å. At a charge of 0 the defect has the localised hole. It is shared by two O, which close from 2.81 to 2.53 Å and hold 55% and 27% of its orbital.", "The following capture's numbers are only for information, and aren't settled, since the energy of one of its two charges isn't. At a charge of 0 the defect can capture an electron from the conduction-band bottom, which frees 3.76 eV. The atoms then move, by 2.8 amu^½ Å in mass-weighted distance, and give 1.22 eV to phonons, so the emission peaks at 2.54 eV. Of that relaxation, 0.32 eV is the correction for the cell's size, mostly for the ions' polarisation beyond it. The motion and its forces are only those within the cell. By the forces that set off that motion, the phonons' mean energy is 51 meV, and so the Huang–Rhys factor is 24. That makes the band 0.59 eV wide at half its height in the cold, and 0.68 eV at 300 K. The two states' parabolas cross 1.3 eV up, which is the classical barrier to capture without light. Any error in HSE06's gap passes into these energies.", "A hole traps itself beside it by 0.59 eV, and in the perfect crystal by 0.48 eV, so the defect hardly binds it, and the energy and levels at a charge of 0 aren't counted.", "These numbers aren't settled, and are only for information. With the Fermi level at the valence-band top, the formation energy came out at 1.59 eV at a charge of 0. A localised carrier's energy is from an orbital of the distorted cell without it, and moves with its band edge from r²SCAN to HSE06. Counted from the valence-band top, the runs put the level (+1/0) at 0.56 eV and the level (0/−1) at 0.59 eV.", "O₂ is taken as no richer than at 1000 K and 1 bar, and all else is at 0 K. With the Fermi level less than 2.17 eV below the conduction-band bottom its energy is below zero, so it would form until it had pushed the Fermi level back."]}, "run_times": {"this_property": ["Our DFT code, r²SCAN single point (15 atoms, 4×4×4 k-mesh): 7 s on 4 vCPUs (AMD EPYC).", "Our DFT code, HSE06 single point with band energies (15 atoms, 36 k-points, bands at 2 k-points): 39 s on 16 vCPUs (AMD EPYC).", "Our DFT code, r²SCAN single point with band energies (15 atoms, 100 k-points, bands at 4 k-points): 12 s on 4 vCPUs (AMD EPYC).", "Our DFT code, r²SCAN DFPT Γ-point phonons, permittivity and Born charges with their ground state (15 atoms, 4×4×4 k-mesh, further k-points of its own for the field's response): 24 s on 16 vCPUs (AMD EPYC).", "pydefect, finite-size charge corrections, 16 runs: 2 to 6 s each on 4 vCPUs, summing to 50 s.", "Its runs, timed or not, include those on the perfect crystal, and any on an element, but not those behind its hull of competing phases."]}}